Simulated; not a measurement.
{"formula": "RhSe4", "space_group": "P2_1/c", "property": "Bader charges", "method": {"name": "r²SCAN+rVV10, with Bader's analysis of the density", "program": "our DFT code", "known_error": "In our tests on over 100 crystals, our DFT code's and VASP's mean charges of an element differed by 0.01 e in the median, and by about 0.3 e at most, in perchlorates, where our DFT code's match a calculation with all the electrons."}, "notes": ["Sites are numbered by element in the order of the structure's list, and are given only where an element's atoms differ by 0.05 e or more.", "A Bader charge is not an oxidation state: in a salt it's usually smaller, and in an alloy it also counts how the atoms share the space.", "Our own script averages the atoms' charges, and gives any maximum of the density on a bond between two like atoms of a non-metal or metalloid to those atoms.", "Electrons between the atoms, as in an electride, count as an atom's unless the density has a maximum there."], "structure": {"cell": {"a": 6.663, "b": 4.92, "c": 6.766, "beta": 89.72}, "sites": [["Rh", "2a", 0, 0, 0], ["Se", "4e", 0.1945, 0.1942, 0.2757], ["Se", "4e", 0.2849, 0.6891, 0.9688]], "relaxed_in": "r²SCAN+rVV10", "starting_structure": "a calculated one from the Alexandria database"}, "values": {"mean_charges_e": {"Rh": 0.3, "Se": -0.07}, "charges_of_unlike_sites_e": {"Se1": -0.05, "Se2": -0.1}, "mean_basin_volumes_Å3": {"Rh": 15.2, "Se": 23.9}}, "ground_state": {"method": "r²SCAN+rVV10", "program": "our DFT code", "energy_above_hull_meV_per_atom": 75, "magnetic_order": "none"}, "run_times": {"this_property": ["Our DFT code, r²SCAN+rVV10 single point with Bader charges (10 atoms, 384 k-points): 12 s on 16 vCPUs (AMD EPYC)."]}}